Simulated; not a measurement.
{"formula": "YNiBi", "space_group": "F-43m", "property": "band gap under pressure", "method": {"name": "r²SCAN, from cells of slightly less and more volume with the shape and atoms relaxed, at 0 K", "program": "dft", "known_error": "In our tests of r²SCAN on nine mostly stiff crystals without moments, the gap's dE/d ln V was on average 1.0 eV from the measured one and its dE/dP 7 meV per GPa, though a soft crystal's error per GPa can be many times that."}, "notes": ["The remaining notes are on the crystal's structure and ground state.", "The ground state's two gaps alone don't show whether spin–orbit coupling has inverted the bands.", "Without spin–orbit coupling, the gap in r²SCAN of a compound of Pb, Bi or Po can be far wider than the real one, as it is in PbTe and Bi₂Te₃."], "caution": "Some of these results are doubtful; see the notes after them.", "structure": {"cell": {"a": 6.449}, "sites": [["Y", "4a", 0, 0, 0], ["Ni", "4c", 0.25, 0.25, 0.25], ["Bi", "4b", 0.5, 0.5, 0.5]], "relaxed_in": "r²SCAN", "starting_structure": "a calculated one from the Materials Project"}, "values": {"gap_slope_with_pressure_meV_per_GPa": 3.8, "gap_slope_with_log_volume_eV": -0.33, "least_direct_gap_slope_with_log_volume_eV": -8.27, "hydrostatic_bulk_modulus_GPa": 87.6}, "ground_state": {"method": "r²SCAN", "program": "dft", "energy_above_hull_meV_per_atom": 0, "band_gap_eV": 0.31, "band_gap_with_spin_orbit_eV": 0.22, "magnetic_order": "none"}, "notes_on_the_results": {"notes": ["With 1% less and more volume (steps of 0.01 in ln V), and the shape and atoms relaxed, the pressure changes by +0.90 and −0.86 GPa, which is a bulk modulus of 87.6 GPa.", "The r²SCAN gap changes by +3 meV when squeezed and by −3 meV when stretched, so dE/d ln V is −0.33 eV and dE/dP is 3.8 meV per GPa.", "The least direct gap changes by +83 meV when squeezed and by −82 meV when stretched, so its dE/d ln V is −8.27 eV and its dE/dP is 94.4 meV per GPa.", "A slope of under 1 eV in the volume is within the method's error, so even its sign is unsure.", "Spin–orbit coupling may invert the bands, and these values, which leave it out, could then be far off."]}, "run_times": {"this_property": ["r²SCAN relaxation in a fixed cell, 3 runs (3 atoms, 8×8×8 k-mesh, 1 step): 4 to 7 s each on 4 vCPUs, summing to 18 s.", "r²SCAN single point with band energies, 3 runs (3 atoms, 7×7×7 k-mesh, bands at 32 k-points): 4 s each on 4 vCPUs (Intel Xeon), summing to 12 s.", "Together these used 2.0 vCPU-minutes."]}}